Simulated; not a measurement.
{"subject": "Diffusion of one Ru adatom on Ta(110) with Ir in a quarter of its top layer", "series": ["Adatoms on Ta(110) with Ir in a quarter of its top layer, in which the adatom changes", "Ru adatoms on Ta(110), with a solute in a quarter of its top layer, in which the solute changes"], "substrate": "The cell has Ir₄Ta₆₀ and one adatom, in 11.41 × 11.41 Å at 109°, and is 22.5 Å high. It was cut from the bcc crystal (a = 3.294 Å in r²SCAN+rVV10), with close-packed rows along x, and its lowest 32 atoms are held. The added element's arrangement is a chosen model, p(2×2), and wasn't compared with others, such as mixed, clustered or misfitted ones. The clean slab was relaxed in each semilocal method, also from one random shake, which found nothing lower by over 0.02 eV. No other reconstruction was tried, whatever the real face does.", "method": {"r²SCAN+rVV10": "Plane-wave PAW in the DFT code, with a cutoff of 570 eV (the middle of a smooth one), 3 × 3 k-points centred on Γ, Gaussian smearing of 0.15 eV extrapolated to zero, and a dipole correction. Spin is collinear, with a free moment. Each site and saddle is converged to 0.03 eV/Å on DFT's own forces, and each saddle's DFT curvature along its path is negative or nearly zero, unless a doubt says otherwise. Forces had an SCF tolerance of 1e-6 eV an atom, which is looser than the default. Each energy had the default, and the program's search for lower electronic states.", "PBEsol": "Converged in the same way at its own lattice constant (-0.4%), with a cutoff of 420 eV. Its points began at r²SCAN+rVV10's, and it had no search of its own for other sites or paths.", "RPBE": "Converged in the same way at its own lattice constant (+1.4%), with a cutoff of 420 eV. Its points began at r²SCAN+rVV10's, and it had no search of its own for other sites or paths.", "search": "The learned potential PET-MAD-S v1.6.0 and then PET-OMAD-S v1.0.0, corrected to this case's 31 r²SCAN+rVV10 points, proposed the structures. From 13 unlike places it found 2 sites and traced 5 paths between sites, and 5 exchanges with one surface atom, of which DFT followed the lowest if it came within about 0.6 eV of the hops. Every energy here is DFT's, but which sites a saddle joins, and the stability of each point in other directions, rest on that corrected potential.", "left_out": "The energies have no zero-point or thermal part, and no spin–orbit coupling. The cell is neutral, and the surface has no defects but those named."}, "known_errors": ["No measurement on a strained, capped, alloyed or partly covered metal was compared. Against 87 measured barriers on flat faces, mostly of metals, r²SCAN+rVV10's median error is 26% (0.08 eV), more often too high than too low, which misses our mark of 20%. Between cases that share an adatom or a substrate and differ by over 0.1 eV, it has the right order in 169 of 186 pairs, with a mean error of 47% of the mean difference. The measurements have errors too, and those of different laboratories sometimes differ severalfold. On the 67 that all three have, the median errors are 25% in r²SCAN+rVV10, 26% in PBEsol and 19% in RPBE.", "Against 26 measured adsorption energies of metal atoms, nearly all on metals, r²SCAN+rVV10's median error is 26% (0.53 eV; always guessing the measured median gives 15%), and it binds too strongly in 21. That misses our mark of 10%.", "A harder search from other starts, begun on another potential, was made for 24 random cases of this sort. It changed none of 31 barriers by over 0.03 eV, and 2 more had a value in only one of the searches. Rearranged structures are only met by chance, and it met one over 0.1 eV below the usual search's lowest in 1 of those cases. In one its lowest site was 1.6 eV (20%) higher.", "In 15 random cases on flat metals, two more layers with a finer k-mesh and more vacuum changed barriers by a mean of 0.01 eV (2% of their mean size) and at most 0.03 eV, and adsorption energies by a mean of 0.04 eV (1% or less of their mean size) and at most 0.14 eV. In 1 case the larger cell gave no barrier. In one more the two cells' lowest sites were unlike structures, 2.8 eV apart.", "In 11 random cases on flat metals, a wider cell changed barriers by a mean of 0.01 eV (3% of their mean size) and at most 0.07 eV, and adsorption energies by a mean of 0.04 eV (1% of their mean size) and at most 0.11 eV. In one more the two cells' lowest sites were unlike structures, 1.1 eV apart."], "meanings": "An adsorption energy is from the clean slab and the free atom, and is negative where the atom binds. A barrier for hopping is the highest saddle on the lowest route that was found from the adatom's lowest site to a copy of it, less that site's energy. A structure counts as rearranged, and not as a site, if an atom of the slab has left its place, or if the adatom lies over 2 Å below where it would touch the slab from above (by covalent radii). In an exchange the adatom takes a surface atom's place, and that atom becomes the adatom. Its barrier also counts from the lowest site.", "energies_eV": {"barrier for hopping, in the easiest direction": {"r²SCAN+rVV10": 0.888, "PBEsol": 0.911, "RPBE": 0.766}, "barrier for exchange with a surface atom": {"r²SCAN+rVV10": 0.801, "PBEsol": 0.833, "RPBE": 0.713}, "adsorption energy": {"r²SCAN+rVV10": -6.302, "PBEsol": -7.189, "RPBE": -5.788}}, "agreement_between_methods": ["The barrier for hopping spans 0.145 eV among these 3 methods, or 17% of their mean size.", "The adsorption energy spans 1.401 eV among these 3 methods, or 22% of their mean size.", "Of the easiest hop and exchange, exchange is lower in r²SCAN+rVV10, PBEsol and RPBE.", "They agree on the sign of each energy that more than one of them gives."], "rates_per_second": {"about": "At 25, 100, 250 and 400 °C, for crossing one copy of that saddle from the site that its barrier counts from, by transition-state theory with no tunnelling or recrossing. Every method takes r²SCAN+rVV10's prefactors, which treat the adatom alone, on a held slab, as a quantum harmonic oscillator. The prefactors haven't been checked against measurements, and an error of 0.1 eV in a barrier changes a rate 49-fold at 25 °C and 5.6-fold at 400 °C.", "hopping, in the easiest direction": {"prefactor": "2.8e12, 2.8e12, 2.8e12, 2.8e12 (from vibrations of 3.0, 4.7 and 5.4 THz at the site, and 4.0 and 6.9 THz across the saddle)", "r²SCAN+rVV10": "2.7e-3, 2.8e0, 7.8e3, 6.3e5", "PBEsol": "1.1e-3, 1.4e0, 4.7e3, 4.2e5", "RPBE": "3.2e-1, 1.3e2, 1.2e5, 5.2e6", "fastest_over_slowest": "2.8e2, 91, 25, 12"}, "exchange with a surface atom": {"prefactor": "2.8e12, 2.8e12, 2.8e12, 2.8e12 (assumed to be that for hopping in the easiest direction, so these rates may be tenfold off or more)", "r²SCAN+rVV10": "8.1e-2, 4.3e1, 5.4e4, 2.8e6", "PBEsol": "2.3e-2, 1.6e1, 2.6e4, 1.6e6", "RPBE": "2.5e0, 6.6e2, 3.8e5, 1.3e7", "fastest_over_slowest": "1.1e2, 42, 14, 7.9"}}, "routes_in_r²SCAN+rVV10": {"barrier for hopping, in the easiest direction": "Routes of this height span the whole plane. On the corrected potential one of them has 2 moves, of 2.6 and 3.1 Å, and advances by (1.9, -5.4) Å.", "barrier for exchange with a surface atom": "On the corrected potential the Ir atom that is pushed out ends 3.3 Å from where the adatom was."}, "sites_and_saddles_in_r²SCAN+rVV10": {"lowest site": {"place": "a long bridge (the lattice's own site)", "nearest_neighbours_A": "1 Ta at 2.38, 1 Ir at 2.51, 2 Ta at 2.61", "height_over_the_clean_slab's_outermost_atom_A": 1.28, "most_displaced_atom_of_the_slab": "Ir, by 0.41 Å", "adatom's_Bader_charge_e": -0.83, "adatom's_Hirshfeld_moment_muB": 0.17, "cell's_moment_muB": 0.24, "change_in_the_work_function_eV": -0.16, "atoms_around_the_adatom_A": "Ru 0.00 0.00 0.00; Ta -1.15 -1.63 -1.30; Ir 1.20 1.70 -1.41; Ta -1.92 1.25 -1.24; Ta 1.82 -1.40 -1.24; Ta 0.03 0.04 -3.39"}, "saddle of the hop": {"energy_over_the_lowest_site_eV": 0.888, "place": "a short bridge", "nearest_neighbours_A": "1 Ta at 2.34, 1 Ta at 2.35", "height_over_the_clean_slab's_outermost_atom_A": 1.78, "most_displaced_atom_of_the_slab": "Ta, by 0.11 Å", "adatom's_Bader_charge_e": -0.73, "adatom's_Hirshfeld_moment_muB": 0.0, "change_in_the_work_function_eV": -0.22, "adatom's_rough_share_of_the_motion_along_the_path": 0.91, "atoms_around_the_adatom_A": "Ru 0.00 0.00 0.00; Ta 0.41 -1.38 -1.84; Ta -0.63 1.42 -1.76; Ta -2.40 -1.26 -1.69; Ir 2.32 1.36 -1.96; Ta 3.25 -1.32 -1.75"}, "saddle of the exchange": {"energy_over_the_lowest_site_eV": 0.801, "nearest_neighbours_A": "1 Ta at 2.45, 1 Ir at 2.50, 1 Ta at 2.54, 2 Ta at 2.55", "height_over_the_clean_slab's_outermost_atom_A": 0.34, "most_displaced_atom_of_the_slab": "Ir, by 1.39 Å, with its neighbours 1 Ru at 2.50, 1 Ta at 2.51, 1 Ta at 2.56, 2 Ta at 2.57 Å", "adatom's_Bader_charge_e": -1.12, "adatom's_Hirshfeld_moment_muB": 0.0, "change_in_the_work_function_eV": 0.12, "adatom's_rough_share_of_the_motion_along_the_path": 0.36, "atoms_around_the_adatom_A": "Ru 0.00 0.00 0.00; Ta -1.41 -1.99 -0.24; Ir 1.45 2.04 0.05; Ta -0.29 -0.41 -2.49; Ta -2.40 0.80 -0.29; Ta 1.56 -1.99 -0.29; Ta -1.16 2.35 -2.49; Ta 2.60 -0.31 -2.49; Ta 1.72 2.43 -2.47; Ta -0.13 4.04 -0.27; Ta 3.86 1.23 -0.27; Ta -3.10 -0.41 -2.61; Ta 0.64 -3.06 -2.61"}, "end of the exchange": {"nearest_neighbours_A": "1 Ta at 2.52, 1 Ir at 2.52, 2 Ta at 2.71, 1 Ta at 2.83, 1 Ta at 3.01", "height_over_the_clean_slab's_outermost_atom_A": -0.14, "most_displaced_atom_of_the_slab": "Ir, by 2.31 Å, with its neighbours 1 Ta at 2.44, 1 Ru at 2.52, 2 Ta at 2.64 Å", "place": "in the place of the atom that it pushed out", "adatom's_Bader_charge_e": -1.11, "adatom's_Hirshfeld_moment_muB": 0.04, "cell's_moment_muB": 0.73, "change_in_the_work_function_eV": -0.03, "atoms_around_the_adatom_A": "Ru 0.00 0.00 0.00; Ta -0.77 -1.09 -2.13; Ir 1.15 1.62 1.56; Ta 1.12 -2.46 0.14; Ta -2.70 0.23 0.14; Ta 1.13 1.60 -2.05; Ta -1.74 -2.46 0.10; Ta -0.65 3.00 0.19; Ta 3.04 0.39 0.19; Ta -1.72 1.63 -2.08; Ta 2.11 -1.08 -2.08; Ta 2.28 3.23 0.12"}, "other site 1": {"energy_over_the_lowest_site_eV": 0.165, "place": "0.3 Å from a long bridge (the lattice's own site)", "nearest_neighbours_A": "2 Ta at 2.40, 1 Ta at 2.64", "height_over_the_clean_slab's_outermost_atom_A": 1.68, "most_displaced_atom_of_the_slab": "Ta, by 0.12 Å", "adatom's_Bader_charge_e": -0.81, "adatom's_Hirshfeld_moment_muB": 0.0, "change_in_the_work_function_eV": -0.2, "atoms_around_the_adatom_A": "Ru 0.00 0.00 0.00; Ta -0.76 -1.51 -1.70; Ta 1.17 1.22 -1.70; Ta -1.70 1.20 -1.61; Ir 2.14 -1.52 -1.82; Ta 0.19 -0.13 -3.99"}}, "clean_surface": {"work_function_eV": {"r²SCAN+rVV10": 4.66, "PBEsol": 4.61, "RPBE": 4.35}, "top_layer's_d_band_centre_from_the_Fermi_level_eV": {"r²SCAN+rVV10": {"Ir": -2.01, "Ta": 1.05}}}, "free_atom": {"moment_muB": {"r²SCAN+rVV10": 4.0, "PBEsol": 4.0, "RPBE": 4.0}}, "run_times": ["r²SCAN+rVV10 relaxation of a bulk metal in the DFT code (1 atoms): 12 s on 8 vCPUs (AMD EPYC).", "r²SCAN+rVV10 relaxation of a clean slab (64 atoms): 1,328 s on 16 vCPUs (AMD EPYC).", "search for sites and paths on the learned potential PET-MAD-S v1.6.0 (65 atoms): 260 s on 8 vCPUs (Intel Xeon).", "r²SCAN+rVV10 single points that steer the search in the DFT code, 3 runs (65 atoms): 701 to 1,252 s each on 16 vCPUs (AMD EPYC, Intel Xeon).", "r²SCAN+rVV10 single points that steer the search in the DFT code, 3 runs (65 atoms): 33 to 46 s each on one H100.", "search for sites and paths on the learned potential PET-OMAD-S v1.0.0, corrected to the DFT points so far, 5 runs (65 atoms): 184 to 428 s each on 8 vCPUs (AMD EPYC, Intel Xeon).", "r²SCAN+rVV10 points that settle a minimum, and its search for lower states, in the DFT code, 3 runs (65 atoms): 79 to 151 s each on one H100.", "r²SCAN+rVV10 points that settle a saddle, and its search for lower states, in the DFT code, 3 runs (65 atoms): 98 to 146 s each on one H100.", "r²SCAN+rVV10 single point of a clean slab, with the search for lower states, in the DFT code (64 atoms): 1,515 s on 16 vCPUs (AMD EPYC 9R45).", "r²SCAN+rVV10 states of a free atom in the DFT code (1 atoms): 60 s on 8 vCPUs (AMD EPYC).", "r²SCAN+rVV10 single points for the adatom's vibrations in the DFT code, 2 runs (65 atoms): 46 to 133 s each on one H100.", "PBEsol relaxation of a bulk metal in the DFT code (1 atoms): 8 s on 8 vCPUs (AMD EPYC).", "PBEsol relaxation of a clean slab, 2 runs (64 atoms): 73 to 751 s each on 16 vCPUs (Intel Xeon 6975P-C).", "PBEsol single point of a clean slab, with the search for lower states, in the DFT code (64 atoms): 1,216 s on 16 vCPUs (AMD EPYC 9755).", "PBEsol states of a free atom in the DFT code (1 atoms): 14 s on 8 vCPUs (AMD EPYC).", "PBEsol points that settle a minimum, and its search for lower states, in the DFT code, 2 runs (65 atoms): 35 to 62 s each on one H100.", "PBEsol points that settle a saddle, and its search for lower states, in the DFT code, 3 runs (65 atoms): 42 to 58 s each on one H100.", "RPBE relaxation of a bulk metal in the DFT code (1 atoms): 9 s on 8 vCPUs (AMD EPYC).", "RPBE relaxation of a clean slab, 2 runs (64 atoms): 51 to 983 s each on 16 vCPUs (Intel Xeon, Intel Xeon 6975P-C).", "RPBE single point of a clean slab, with the search for lower states, in the DFT code (64 atoms): 881 s on 16 vCPUs (Intel Xeon).", "RPBE states of a free atom in the DFT code (1 atoms): 16 s on 8 vCPUs (AMD EPYC).", "RPBE points that settle a minimum, and its search for lower states, in the DFT code, 2 runs (65 atoms): 55 to 62 s each on one H100.", "RPBE points that settle a saddle, and its search for lower states, in the DFT code, 3 runs (65 atoms): 54 to 90 s each on one H100."]}